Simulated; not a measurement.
{"formula": "Ag2ZnSiS4", "space_group": "Pmn2_1", "property": "point defect", "of": {"defect": "Al on Si's site"}, "method": {"name": "HSE06 supercell at one k-point, with the atoms held where r²SCAN left them after a search in PBEsol, and corrected for its size", "program": "VASP 6.6.1, with our DFT code for the band gap and the permittivities, and pydefect 0.10.1 for the correction"}, "notes": ["Charges from +1 to −1 were calculated, in a supercell of 48 atoms whose images lie 9.5 Å apart. There, at one mean-value k-point, away from Γ, VASP relaxed nine defect structures with PBEsol, and then, with r²SCAN, the best at each charge that the defect held. A relaxation stops, often at its first step in the second functional, once it is predicted to gain under 4 meV more in the first or 8 meV in the second, and that gain is counted. One that runs out of steps may have up to 50 meV left. The size correction (after Kumagai and Oba) uses a static permittivity of 7.9 to 8.8 by axis.", "Only the nearest neighbours are listed, so longer bonds may be left out.", "The remaining notes are on the crystal's structure and ground state.", "r²SCAN puts Cu's and Ag's filled d levels too high, so such a compound's gap is typically 0.6 to 1.1 eV too narrow, and can close."], "caution": "Some of these results are doubtful; see the notes after them.", "values": {"host_band_gap_eV": 2.54, "stable_charges": [0, -1], "transition_levels": [{"charges": "0/-1", "above_valence_band_eV": 0.23, "below_conduction_band_eV": 2.31}]}, "structure": {"cell": {"a": 7.321, "b": 7.045, "c": 6.444}, "sites": [["Ag", "4b", 0.2395, 0.1662, 0], ["Zn", "2a", 0, 0.3614, 0.4809], ["Si", "2a", 0, 0.6637, 0.9849], ["S", "2a", 0, 0.3909, 0.8452], ["S", "2a", 0, 0.6522, 0.3152], ["S", "4b", 0.2387, 0.8196, 0.8904]], "relaxed_in": "r²SCAN", "starting_structure": "a calculated one from the Open Quantum Materials Database"}, "ground_state": {"method": "r²SCAN", "program": "our DFT code", "energy_above_hull_meV_per_atom": 14, "magnetic_order": "none"}, "notes_on_the_results": {"notes": ["VASP then ran HSE06 on three of the defect's structures and on the perfect cell, with the atoms held. Those are the states that were stable in r²SCAN or might become so, and the hybrid hasn't tested any other charge. The valence-band top is the perfect cell's highest level, moved by r²SCAN's step from its k-point to the true top, and the gap of 2.5 eV is HSE06's by our DFT code.", "As the Fermi level rises through the gap, the defect's charge goes from 0 to −1. (0/−1) lies 0.23 eV above the valence-band top and 2.31 eV below the conduction-band bottom. No positive state was found to be stable in the gap (though the crossing (+1/0) lies only 0.09 eV inside the valence band).", "Counting from the valence-band top, the study from r²SCAN's energies, in the same gap, has (0/−1) at 0.53 eV.", "At a charge of −1, it has 4 S at 2.24 Å, where Si had 4 S at 2.12 to 2.15 Å. At a charge of 0, with one unpaired electron and 42% of the atoms' spin on three S, it has 4 S at 2.25 Å, where Si had 4 S at 2.12 to 2.15 Å.", "HSE06 often makes so wide a gap too narrow, by a few tenths of an eV or, in the widest, by over 2 eV, so levels may lie further from one edge or both than is given, and one just inside the true gap may be missed.", "The remaining notes are on the crystal's structure and ground state.", "The crystal lies 14 meV per atom above another structure of this formula, one from the Materials Project in space group Pc."], "on_the_method": {"known_error": "Only two deep acceptors' levels were checked, which were 0.06 and 0.13 eV deeper than measured."}}, "run_times": {"this_property": ["Our DFT code, r²SCAN single point (16 atoms, 36 k-points): 12 s on 4 vCPUs (AMD EPYC).", "Our DFT code, HSE06 single point (16 atoms, 36 k-points): 84 s on 16 vCPUs (AMD EPYC).", "Our DFT code, r²SCAN single point with band energies (16 atoms, 54 k-points, bands at 4 k-points): 16 s on 4 vCPUs (AMD EPYC).", "Our DFT code, r²SCAN DFPT Γ-point phonons, permittivity and Born charges with their ground state (16 atoms, 48 k-points, 150-point k-mesh for the density and further k-points of its own for the field's response): 2.2 min on 16 vCPUs (AMD EPYC).", "pydefect, finite-size charge corrections, 19 runs: 1 to 4 s each on 4 vCPUs, summing to 44 s.", "Its runs, timed or not, include those on the perfect crystal, and the semilocal search for the defect's structures."]}}